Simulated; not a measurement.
{"formula": "C15H11NS", "space_group": "Cmc2_1", "property": "spin–orbit splittings at the band edges", "method": {"name": "r²SCAN with spin–orbit coupling", "program": "dft", "known_error": "In our tests on 11 semiconductors with no atom heavier than tellurium, r²SCAN's split-off energies were typically 5% under the measured ones (in Carrier and Wei, arXiv:cond-mat/0403409), while its gaps are usually too narrow, and its spin splittings have had only one test against measurement (Sakano et al., arXiv:1205.3005)."}, "notes": ["The bands, and so the gap, were made self-consistent with spin–orbit coupling, with no atom moved.", "Coordinates of k are in the reciprocal axes of the conventional cell.", "The remaining notes are on the crystal's structure and ground state.", "In a crystal of molecules, the gap in r²SCAN+rVV10 was typically 35 to 45% narrower than by G₀W₀ in our tests."], "structure": {"cell": {"a": 14.487, "b": 10.487, "c": 7.268}, "sites": [["C", "4a", 0, 0.0337, -0.0014], ["C", "4a", 0, 0.0814, 0.5], ["C", "4a", 0, 0.1719, 0.9932], ["C", "8b", 0.085, 0.2762, 0.5036], ["C", "8b", 0.0931, 0.3983, 0.4275], ["C", "8b", 0.1611, 0.2201, 0.588], ["C", "8b", 0.1776, 0.4616, 0.4342], ["C", "8b", 0.2459, 0.2823, 0.5896], ["C", "8b", 0.2543, 0.4026, 0.5114], ["H", "4a", 0, 0.2142, 0.1306], ["H", "8b", 0.0606, 0.208, 0.9199], ["H", "8b", 0.1535, 0.127, 0.6506], ["H", "8b", 0.1832, 0.4438, 0.8748], ["H", "8b", 0.1797, 0.0488, 0.0106], ["H", "8b", 0.1954, 0.2637, 0.1539], ["N", "4a", 0, 0.2097, 0.4912], ["S", "4a", 0, 0.4692, 0.3111]], "relaxed_in": "r²SCAN+rVV10", "starting_structure": "a measured one from the Crystallography Open Database"}, "values": {"r²SCAN_gap_without_the_coupling_eV": 2.54, "r²SCAN_gap_with_the_coupling_eV": 2.54, "valence_top_at": "zone-boundary point k = (1, 0, 0)", "conduction_bottom_at": "zone-boundary point k = (1, 0, 0)", "valence_spin_splitting_meV": 0, "valence_spin_splitting_coefficient_α_eV_Å": "under 0.05", "conduction_spin_splitting_meV": 0, "conduction_spin_splitting_coefficient_α_eV_Å": "under 0.05"}, "ground_state": {"method": "r²SCAN+rVV10", "program": "dft", "energy_above_hull_meV_per_atom": 261, "magnetic_order": "none"}, "notes_on_the_results": {"notes": ["Without the coupling, neither edge is a threefold level that lies clear of the other bands, so no split-off energy is given.", "Spins at the valence edge: the band's two branches lie within 1 meV of each other. Near the zone-boundary point k = (1, 0, 0) they have no splitting that is linear in k, or one with a coefficient under 0.05 eV Å.", "Spins at the conduction edge: the band's two branches lie within 1 meV of each other. Near the zone-boundary point k = (1, 0, 0) they have no splitting that is linear in k, or one with a coefficient under 0.05 eV Å."]}, "run_times": {"this_property": ["r²SCAN single point (56 atoms, 24 k-points): 25 s on 4 vCPUs (AMD EPYC).", "r²SCAN single point (56 atoms, 72 k-points): 17 s on 16 vCPUs (AMD EPYC).", "r²SCAN single point with band energies, 3 runs (56 atoms, 24 k-points): from 15 s (bands at 24 k-points) to 24 s (bands at 46 k-points) on 16 vCPUs (AMD EPYC), summing to 55 s.", "r²SCAN+SOC single point with band energies (56 atoms, 24 k-points, with a search for the band edges over many further k-points): 1.7 min on 16 vCPUs (AMD EPYC).", "Together these used 48 vCPU-minutes."]}}